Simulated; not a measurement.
{"formula": "ZrCo", "space_group": "Pm-3m", "property": "the formation energy and the cohesive energy", "method": {"name": "the RPA on formation and cohesion, starting from the crystal as relaxed in r²SCAN", "program": "VASP 6.6.1", "as_run": ["VASP calculated the energy by the RPA, with exact exchange, on r²SCAN's orbitals, for the structure that r²SCAN relaxed, and moved no atom."], "by_quantity": ["formation energy: RPA; from hcp Zr and ferromagnetic hcp Co", "cohesive energy: RPA"], "in_general": "Exact exchange plus correlation in the random-phase approximation (RPA), on r²SCAN's orbitals, for the relaxed crystal, its elements and most free atoms, without vibrations. It takes metals and magnets. In our tests it missed 41 measured formation enthalpies by 0.05 eV per atom on average, and r²SCAN by 0.07. Twelve light insulators' cohesive energies were 0.1 to 0.4 eV per atom below the measurements in Goldzak et al. (2022). VASP gives the exchange and correlation energies. In a second check, our DFT code repeats them for the crystal and most elements, but no free atom. Our own scripts combine and extrapolate runs with several cutoffs, k-meshes, boxes and frozen cores.", "caveats": ["In our two tests on magnetic alloys the RPA was no surer than r²SCAN: both came within 0.02 eV per atom of CoPt's measured formation enthalpy, and bound FePt about 0.1 too strongly.", "The error is judged from the changes with the k-mesh and from tests against a second program. The cohesive energy's error also has an allowance for the free atoms, which is largest, and partly a guess, for an open d shell. Both errors leave out the RPA's own error.", "The RPA's orbitals, r²SCAN's and not PBEsol's, were chosen here partly because they matched measured energies and volumes slightly better, in tests that may have included this crystal."]}, "notes": ["VASP calculated the energy by the RPA, with exact exchange, on r²SCAN's orbitals, for the structure that r²SCAN relaxed, and moved no atom.", "In our two tests on magnetic alloys the RPA was no surer than r²SCAN: both came within 0.02 eV per atom of CoPt's measured formation enthalpy, and bound FePt about 0.1 too strongly.", "The energy of ZrCo is raised by an estimated 0.04 eV per atom, in step with its pure elements' when their magnetism is taken from PBEsol's orbitals, which give truer moments.", "Each code has its own such shift, which cancels in a formation energy as far as the atoms keep their elements' moments.", "The error is judged from the changes with the k-mesh and from tests against a second program. The cohesive energy's error also has an allowance for the free atoms, which is largest, and partly a guess, for an open d shell. Both errors leave out the RPA's own error. The calculations went as far as 216 k-points for ZrCo."], "structure": {"cell": {"a": 3.209}, "sites": [["Zr", "1a", 0, 0, 0], ["Co", "1b", 0.5, 0.5, 0.5]], "relaxed_in": "r²SCAN", "starting_structure": "a measured one from the Crystallography Open Database"}, "values": {"formation_energy_by_the_RPA_in_eV_per_atom": "-0.23 (from hcp Zr and ferromagnetic hcp Co)", "cohesive_energy_by_the_RPA_in_eV_per_atom": 5.31}, "notes_on_the_results": {"notes": ["Formation energy by the RPA: −0.23 ± 0.05 eV per atom, from hcp Zr (space group P6_3/mmc) and ferromagnetic hcp Co (space group P6_3/mmc), whose energies were found beforehand. r²SCAN makes the moments of metallic Co too large, so the magnetic part of its energy is the RPA's on PBEsol's orbitals, which in VASP raises the metal's energy by 0.09 eV for each Co atom. Solid Zr and Co are as r²SCAN+rVV10 relaxed them.", "r²SCAN itself gives a formation energy of −0.318 eV per atom, from ω-Zr (space group P6/mmm, lower in r²SCAN than its usual form) and ferromagnetic fcc Co (space group Fm-3m, lower in r²SCAN than its usual form).", "Cohesive energy by the RPA: 5.31 ± 0.33 eV per atom, from free atoms, without zero-point motion. For comparison, it gives 5.9 ± 0.3 for hcp Zr and 4.2 ± 0.6 for ferromagnetic hcp Co, in eV per atom.", "r²SCAN itself gives a cohesive energy of 5.53 eV per atom. On the same structure as the RPA, exact exchange alone gives −1.3 eV per atom, so that without correlation the crystal wouldn't be bound.", "ZrCo was run with spin, in the magnetic order that it was relaxed in, and r²SCAN's orbitals give it up to 1.5 μB on an atom."], "on_the_method": {"uncertainty_of_the_calculation": {"formation energy": "0.05 eV per atom", "cohesive energy": "0.33 eV per atom"}}}, "run_times": {"this_calculation": ["Choice of k-meshes: 1 s on 4 vCPUs (AMD EPYC).", "VASP, r²SCAN ground state, 2 runs (2 atoms, spin-polarised): 17 s (4×4×4 k-mesh) and 1.8 min (18×18×18 k-mesh) on 16 vCPUs (AMD EPYC).", "VASP, RPA@r²SCAN total energy with its ground state (2 atoms, 4×4×4 k-mesh, 460 eV cutoff, all bands, 307 eV response cutoff, spin-polarised): 13 min on 16 vCPUs (AMD EPYC).", "VASP, RPA@r²SCAN total energy at reduced cutoffs with its ground state, 3 runs (2 atoms, 380 eV cutoff, bands to 215 eV, 147 eV response cutoff, spin-polarised): from 1.9 min (4×4×4 k-mesh) to 5.3 min (6×6×6 k-mesh) on 16 vCPUs, summing to 9.8 min.", "Together these used 6.7 vCPU-hours."]}}